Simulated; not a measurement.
{"formula": "Li4GeSiO6", "space_group": "C2", "property": "spin–orbit splittings at the band edges", "method": {"name": "r²SCAN with spin–orbit coupling", "program": "dft", "known_error": "In our tests on 11 semiconductors with no atom heavier than tellurium, r²SCAN's split-off energies were typically 5% under the measured ones (in Carrier and Wei, arXiv:cond-mat/0403409), while its gaps are usually too narrow, and its spin splittings have had only one test against measurement (Sakano et al., arXiv:1205.3005)."}, "notes": ["The bands, and so the gap, were made self-consistent with spin–orbit coupling, with no atom moved.", "Coordinates of k are in the reciprocal axes of the conventional cell.", "The remaining notes are on the crystal's structure and ground state.", "The gap in r²SCAN is typically 20 to 30% too narrow, by our tests."], "values": {"r²SCAN_gap_without_the_coupling_eV": 6.06, "r²SCAN_gap_with_the_coupling_eV": 6.06, "valence_top_at": "zone-boundary point k = (0, 1, 0)", "conduction_bottom_at": "Γ", "valence_spin_splitting_meV": 0, "valence_spin_splitting_coefficient_α_eV_Å": "under 0.05", "conduction_spin_splitting_meV": 0, "conduction_spin_splitting_coefficient_α_eV_Å": "under 0.05"}, "structure": {"cell": {"a": 4.838, "b": 8.37, "c": 4.983, "beta": 109.18}, "sites": [["Li", "2a", 0, 0, 0], ["Li", "2a", 0, 0.3201, 0], ["Li", "2a", 0, 0.6677, 0], ["Li", "2b", 0, 0.1609, 0.5], ["Ge", "2b", 0, 0.4939, 0.5], ["Si", "2b", 0, 0.8287, 0.5], ["O", "4c", 0.2089, 0.668, 0.7189], ["O", "4c", 0.2338, 0.8395, 0.2844], ["O", "4c", 0.2451, 0.9754, 0.7176]], "relaxed_in": "r²SCAN", "starting_structure": "a calculated one from the Open Quantum Materials Database"}, "ground_state": {"method": "r²SCAN", "program": "dft", "energy_above_hull_meV_per_atom": 43, "magnetic_order": "none"}, "notes_on_the_results": {"notes": ["Without the coupling, neither edge is a threefold level that lies clear of the other bands, so no split-off energy is given.", "Spins at the valence edge: the band's two branches lie within 1 meV of each other. Near the zone-boundary point k = (0, 1, 0) they have no splitting that is linear in k, or one with a coefficient under 0.05 eV Å. The fit gives about 0.007, which is too small to be resolved here.", "Spins at the conduction edge: the band's two branches lie within 1 meV of each other. Near Γ they have no splitting that is linear in k, or one with a coefficient under 0.05 eV Å."]}, "run_times": {"this_property": ["r²SCAN+SOC single point with band energies (12 atoms, 100 k-points, with a search for the band edges over many further k-points): 26 s on 16 vCPUs (Intel Xeon)."]}}